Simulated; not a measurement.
{"formula": "Ti3VN4", "space_group": "Cmmm", "property": "magnetic moments under pressure", "method": {"name": "r²SCAN, from cells of slightly less and more volume with the shape and atoms relaxed, at 0 K", "program": "dft", "known_error": "In our tests of r²SCAN on three strongly magnetic metals, the net moment's fall with pressure was within 12% of the measured one in two of them, but three times too small in YFe₂, and in 29 crystals whose d ln m/d ln V was 1 or more, another meta-GGA found no magnetic order in half, and typically differed by a factor of two in the rest."}, "notes": ["The remaining notes are on the crystal's structure and ground state.", "r²SCAN can give a metal moments that are too large, or that the real one lacks, and can choose the wrong order."], "values": {"log_moment_slope_with_log_volume": 1.68, "hydrostatic_bulk_modulus_GPa": 282}, "structure": {"cell": {"a": 5.97, "b": 8.435, "c": 2.982}, "sites": [["Ti", "2a", 0, 0, 0], ["Ti", "4f", 0.25, 0.25, 0.5], ["V", "2b", 0.5, 0, 0], ["N", "4h", 0.2469, 0, 0.5], ["N", "4i", 0, 0.2493, 0]], "relaxed_in": "r²SCAN", "starting_structure": "a calculated one from the Alexandria database"}, "ground_state": {"method": "r²SCAN", "program": "dft", "energy_above_hull_meV_per_atom": 10, "magnetic_order": "antiferromagnetic"}, "notes_on_the_results": {"notes": ["With 2% less and more volume (steps of 0.02 in ln V), and the shape and atoms relaxed, in the same magnetic order, the pressure changes by +5.88 and −5.40 GPa, which is a bulk modulus of 282 GPa. Each 1% of volume changes a by 0.34%, b by 0.33% and c by 0.33%.", "The integral of the spin density's size, which is 0.31 μB per atom, changes by −3.41% when squeezed and by +3.31% when stretched, so d ln m/d ln V is 1.68."]}, "run_times": {"this_property": ["r²SCAN relaxation in a fixed cell, 6 runs (16 atoms, 576 k-points, spin-polarised): from 13 s (1 step) to 30 s (3 steps) on 16 vCPUs (AMD EPYC), summing to 2.3 min."]}}